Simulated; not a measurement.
{"formula": "U4Pt11Ga20", "space_group": "C2/m", "property": "magnetic ground state among collinear orders", "method": {"name": "r²SCAN", "program": "dft", "known_error": "On compounds of Ce, Yb and the actinides in our tests, it told rightly whether a magnet has a net moment or is an antiferromagnet in 29 of 41, and gave moments to 30 of 43 that have no magnetic order. Its competing phases and elements may have used any of our builds. Put on one zero, their energies agreed within 0.13 meV per atom in nine of ten, but about one magnetic run in fifty ended in another state."}, "notes": ["The moments are spins alone, and a site's is that within a sphere whose radius is about 0.4 of its atom's shortest bond.", "A label such as U1 counts that element's sites, in the structure's order.", "The values with spin–orbit coupling rest on a further run, with no atom moved and the spins started along c. All the others leave it out. A small change in an actinide's spin doesn't show that the coupling matters little.", "A partly filled 5f shell has several states in r²SCAN, and a calculation can end in one that is up to 0.1 eV per atom above the lowest, with another gap and another ranking of the magnetic orders. In our tests, r²SCAN's volumes for metals with moments on uranium ran from 4% too small to 7% too large.", "The moments on uranium are the spins alone, without the orbital moment, which opposes the spin and is usually as large or larger. The real moments on uranium, and their order, may be quite different, and in many such metals they vanish.", "The fillings of the 5f orbitals in these states weren't compared, so some of the difference between them may not be a coupling of the spins.", "DFT can miss strong correlation in the 5f bands of uranium, so the real states at the Fermi level may be quite different.", "r²SCAN can give a metal moments that are too large, or that the real one lacks, and can choose the wrong order."], "caution": "Some of these results are doubtful; see the notes after them.", "values": {"magnetic_order": "antiferromagnetic", "kind_of_order_is_decided_in_this_method": true, "net_moment_μB_per_formula_unit": 0.0, "site_moments_μB": {"U1": [2.39, -2.39], "U2": [2.37, -2.37]}, "with_spin_orbit": {"sizes_of_spin_moments_μB": {"U": 2.19}}, "without_it_on_the_same_k_points": {"sizes_of_spin_moments_μB": {"U": 2.38}}, "list_of_orders": [{"order": "spins opposed in all of the U1–U1 pairs at 4.28 Å, half of the U2–U2 pairs at 5.51 Å, half of the U1–U1 pairs at 5.73 Å, all of the U1–U2 pairs at 6.28 Å and all at 6.77 Å", "energy_meV_per_magnetic_atom": -39}, {"order": "the ground state's order (spins opposed in all of the U1–U1 pairs at 4.28 Å, half of the U2–U2 pairs at 5.51 Å, half of the U1–U1 pairs at 5.73 Å, all of the U1–U2 pairs at 6.28 Å and none at 6.77 Å)", "energy_meV_per_magnetic_atom": -39}, {"order": "spins opposed in all of the U1–U1 pairs at 4.28 Å, half of the U2–U2 pairs at 5.51 Å, half of the U1–U1 pairs at 5.73 Å, none of the U1–U2 pairs at 6.28 Å and none at 6.77 Å", "energy_meV_per_magnetic_atom": -34}, {"order": "parallel spins", "energy_meV_per_magnetic_atom": 0}]}, "structure": {"cell": {"a": 21.379, "b": 4.277, "c": 16.086, "beta": 125.07}, "sites": [["U", "4i", 0.2753, 0, 0.6824], ["U", "4i", 0.381, 0, 0.1677], ["Pt", "2a", 0, 0, 0], ["Pt", "4i", 0.0076, 0, 0.6838], ["Pt", "4i", 0.1559, 0, 0.3936], ["Pt", "4i", 0.2615, 0, 0.8928], ["Pt", "4i", 0.3635, 0, 0.3903], ["Pt", "4i", 0.4733, 0, 0.8718], ["Ga", "4i", 0.0436, 0, 0.8746], ["Ga", "4i", 0.1014, 0, 0.5021], ["Ga", "4i", 0.1111, 0, 0.1987], ["Ga", "4i", 0.1362, 0, 0.7041], ["Ga", "4i", 0.1993, 0, 0.9965], ["Ga", "4i", 0.2404, 0, 0.1981], ["Ga", "4i", 0.3006, 0, 0.4938], ["Ga", "4i", 0.3978, 0, 0.9526], ["Ga", "4i", 0.4337, 0, 0.6931], ["Ga", "4i", 0.4931, 0, 0.4123]], "relaxed_in": "r²SCAN", "starting_structure": "a calculated one from the Materials Project"}, "ground_state": {"method": "r²SCAN", "program": "dft", "energy_above_hull_meV_per_atom": 0}, "notes_on_the_results": {"notes": ["By their coarse meshes of k-points, the list's energies can be several meV off.", "Spins are opposed in all of the U1–U1 pairs at 4.28 Å and in all of the U2–U2 pairs at 4.28 Å.", "This is the lowest state found from 23 collinear starts. The list's distances and energies, per U, are from rougher runs with fewer k-points, on the structure relaxed from parallel spins. With the full k-points, this state lies 36 meV per U below parallel spins. The order that is lowest in the list has no final run to set against this one, so the pattern of the opposed spins is in doubt. Relaxing the crystal in its magnetic order failed or led to another order, so its structure is not its own minimum. The list leaves out further states, from −33 up."]}}